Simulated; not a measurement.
{"formula": "PbCdIn2Cl6", "space_group": "P4mm", "property": "relaxed structure and formation energy", "method": {"name": "r²SCAN+rVV10", "program": "dft"}, "notes": ["A learned potential took the relaxation's first steps, and DFT finished it. No distortion of lower symmetry was looked for, except any that an order of spins or orbitals brings, so the crystal may be unstable against one.", "The values with spin–orbit coupling rest on a further run, with no atom moved. All the others leave it out. In our tests on four compounds of Pb, formation energies lay 0.12 eV per atom below measured enthalpies on average without the coupling, and 0.03 below with it.", "The hull is built from a list of measured and predicted phases of these elements, in the same method. Most of those were relaxed by a learned potential and then loosely by DFT, which in a few left the potential's cell as it was.", "Without spin–orbit coupling, which lowers free atoms of Tl, Pb, Bi and Po, the cohesive energy is too high.", "A label such as Cl1 counts that element's sites, in the structure's order.", "The formation energy is relative to fcc Pb, hcp Cd, fcc In and Cl₂ molecules.", "Our list of phases has no other structure of this formula, so none was compared.", "Without spin–orbit coupling, the gap in r²SCAN+rVV10 of a halide of Tl or Pb is typically about 10% too narrow.", "With spin–orbit coupling a gap in r²SCAN+rVV10 is usually too narrow, so it needn't be nearer the real one than the gap without."], "structure": {"cell": {"a": 7.413, "c": 5.686}, "sites": [["Pb", "1a", 0, 0, 0], ["Cd", "1b", 0.5, 0.5, 0.005], ["In", "2c", 0.5, 0, 0.5717], ["Cl", "1a", 0, 0, 0.4882], ["Cl", "1b", 0.5, 0.5, 0.4371], ["Cl", "4d", 0.2623, 0.2623, 0.8876]], "relaxed_in": "r²SCAN+rVV10", "before_relaxation": {"source": "a calculated one from the Alexandria database", "space_group": "P4mm", "cell": {"a": 7.543, "c": 5.881}, "sites": [["Pb", "1a", 0, 0, 0], ["Cd", "1b", 0.5, 0.5, 0.0199], ["In", "2c", 0.5, 0, 0.5908], ["Cl", "1a", 0, 0, 0.4691], ["Cl", "1b", 0.5, 0.5, 0.4379], ["Cl", "4d", 0.2624, 0.2624, 0.8971]]}}, "values": {"formation_energy_eV_per_atom": -1.184, "energy_above_hull_meV_per_atom": 93, "cohesive_energy_eV_per_atom": 2.94, "band_gap_eV": 3.12, "gap_is_direct": false, "least_direct_gap_eV": 3.45, "density_g_per_cm3": 4.05, "volume_Å3_per_atom": 31.25, "magnetic_order": "none", "formation_energy_with_spin_orbit_eV_per_atom": -1.149, "band_gap_with_spin_orbit_eV": 2.68, "least_direct_gap_with_spin_orbit_eV": 2.97, "dimensions_of_bonding": 3, "is_polar": true, "nearest_neighbours_Å": {"Cd–Cl": 2.46, "Pb–Cl": 2.78, "In–Cl": 3.18}, "neighbours": {"Pb": "6 Cl (1 at 2.78, 4 at 2.82 and 1 at 2.91 Å) [PbCl₆ octahedron, angles 77 to 103°]", "Cd": "6 Cl (1 at 2.46, 4 at 2.58 and 1 at 3.23 Å) [CdCl₆ octahedron, uneven bonds, angles 75 to 105°]", "In": "8 Cl (4 at 3.18, 2 at 3.74 and 2 at 3.78 Å)", "Cl1": "2 Pb at 2.78 and 2.91 Å (180° apart) and 4 In at 3.74 Å", "Cl2": "2 Cd at 2.46 and 3.23 Å (180° apart) and 4 In at 3.78 Å", "Cl3": "1 Cd at 2.58 Å, 1 Pb at 2.82 Å (Cd–Cl–Pb 152°) and 2 In at 3.18 Å"}, "lowest_mixture_of_other_formulas": [{"formula": "CdInCl3", "space_group": "Pnma", "share_of_atoms": 0.5, "formation_energy_eV_per_atom": -1.271, "structure_is_by_analogy": true}, {"formula": "PbCl2", "space_group": "Pnma", "share_of_atoms": 0.3, "formation_energy_eV_per_atom": -1.464, "structure_is_from": "the Materials Project"}, {"formula": "In7Cl9", "space_group": "Pa-3", "share_of_atoms": 0.178, "formation_energy_eV_per_atom": -1.137, "structure_is_from": "the Materials Project"}, {"formula": "In", "share_of_atoms": 0.022}], "energy_above_that_mixture_meV_per_atom": 93}, "notes_on_the_results": {"notes": ["Through its 6 Cl, Pb shares faces with 4 In, and corners with 2 Pb (Pb–Cl–Pb 180°), 4 Cd and 4 In. Through its 6 Cl, Cd shares faces with 4 In, and corners with 4 Pb, 2 Cd (Cd–Cl–Cd 180°) and 4 In. Through its 8 Cl, In shares faces with 2 Pb, 2 Cd and 4 In, and corners with 2 Pb, 2 Cd and 4 In.", "No moments survive from a start with parallel spins.", "The band gap is indirect, from A to Z. The least direct gap lies at Z."], "on_the_method": {"known_error": "On compounds with a large volume per atom in our tests, it missed measured formation enthalpies by 0.06 eV per atom and volumes by 1.7% on average. Its competing phases and elements may have used any of our builds. Put on one zero, their energies agreed within 0.13 meV per atom in nine of ten, but about one magnetic run in fifty ended in another state."}}, "run_times": {"relaxation_and_ground_state": ["The learned potential PET-MAD, first guess at the structure, which DFT may not use (10 atoms): 9 s on 4 vCPUs (AMD EPYC).", "r²SCAN+rVV10 single point, 2 runs (10 atoms): 11 s (24 k-points) and 18 s (36 k-points, spin-polarised) on 4 vCPUs (Intel Xeon).", "r²SCAN+rVV10 relaxation (10 atoms, 36 k-points, 6 steps): 35 s on 4 vCPUs (Intel Xeon).", "r²SCAN+rVV10 relaxation (10 atoms, 175 k-points, 3 steps): 13 s on 16 vCPUs (Intel Xeon).", "r²SCAN+rVV10 single point with band energies, 3 runs (10 atoms, 36 k-points): from 17 s (bands at 21 k-points) to 24 s (bands at 40 k-points) on 4 vCPUs (Intel Xeon), summing to 63 s.", "r²SCAN+rVV10+SOC single point with band energies, 2 runs (10 atoms, 24 k-points): 17 s (bands at 9 k-points) and 28 s (with a search for the band edges over many further k-points) on 16 vCPUs (Intel Xeon).", "Together these used 25 vCPU-minutes."]}}